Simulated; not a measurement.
{"formula": "Y2Mg2In", "space_group": "R-3m", "property": "Bader charges", "method": {"name": "r²SCAN, with Bader's analysis of the density", "program": "our DFT code", "known_error": "In our tests on over 100 crystals, our DFT code's and VASP's mean charges of an element differed by 0.01 e in the median, and by about 0.3 e at most, in perchlorates, where our DFT code's match a calculation with all the electrons."}, "notes": ["A Bader charge is not an oxidation state: in a salt it's usually smaller, and in an alloy it also counts how the atoms share the space.", "Our own script averages the atoms' charges, and gives any maximum of the density on a bond between two like atoms of a non-metal or metalloid to those atoms.", "Electrons between the atoms, as in an electride, count as an atom's unless the density has a maximum there."], "structure": {"cell": {"a": 5.163, "c": 17.443}, "sites": [["Y", "6c", 0, 0, 0.3967], ["Mg", "6c", 0, 0, 0.1825], ["In", "3a", 0, 0, 0]], "relaxed_in": "r²SCAN", "starting_structure": "a calculated one from the Alexandria database"}, "values": {"mean_charges_e": {"Y": 1.18, "Mg": -0.09, "In": -2.18}, "mean_basin_volumes_Å3": {"Y": 21.8, "Mg": 23.5, "In": 43.5}}, "ground_state": {"method": "r²SCAN", "program": "our DFT code", "energy_above_hull_meV_per_atom": 87, "magnetic_order": "none"}, "run_times": {"this_property": ["Our DFT code, r²SCAN single point with Bader charges (5 atoms, 700 k-points): 17 s on 4 vCPUs (Intel Xeon)."]}}